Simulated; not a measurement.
{"formula": "LaAuO2", "space_group": "Immm", "property": "electric field gradients and quadrupole couplings", "method": {"name": "r²SCAN", "program": "dft", "known_error": "These runs use's own PAW data, which differ from the ground state's."}, "notes": ["The gradients are for atoms at rest. Vzz is the tensor's principal value of largest size. A coupling is the size of eQVzz/h, for the isotope's tabulated quadrupole moment Q (Stone, IAEA, INDC(NDS)-0833, 2021).", "Spin–orbit coupling is left out, which can move the gradients at and beside Au. In our tests it moved some heavy elements' by next to nothing, and Bi's in Bi₂Se₃ by over half.", "The remaining notes are on the crystal's structure and ground state.", "In our tests on compounds of Rh, Ir, Pd, Pt or Au with oxygen or a halogen, the gap in r²SCAN was typically 30 to 50% narrower than HSE06's, which may itself be too wide.", "With spin–orbit coupling a gap in r²SCAN is usually too narrow, so it needn't be nearer the real one than the gap without."], "caution": "The crystal's structure or ground state is in some doubt; see the notes after the results.", "structure": {"cell": {"a": 3.843, "b": 6.301, "c": 12.372}, "sites": [["La", "4i", 0, 0, 0.3016], ["Au", "4g", 0, 0.247, 0], ["O", "8l", 0, 0.2596, 0.1627]], "relaxed_in": "r²SCAN", "starting_structure": "a calculated one from the Alexandria database"}, "values": {"sites": {"La": {"Vzz_1e21_V_per_m2": 18.3, "asymmetry": 0.27, "isotope": "139La", "quadrupole_coupling_size_MHz": 91.2, "highest_NQR_line_MHz": 19.4}, "Au": {"Vzz_1e21_V_per_m2": -42.0, "asymmetry": 0.55, "Vzz_axis": "along c (towards a neighbouring O)", "isotope": "197Au", "quadrupole_coupling_size_MHz": 555, "highest_NQR_line_MHz": 291}, "O": {"Vzz_1e21_V_per_m2": 9.5, "asymmetry": 0.04, "isotope": "17O", "quadrupole_coupling_size_MHz": 5.88, "highest_NQR_line_MHz": 1.76}}}, "ground_state": {"method": "r²SCAN", "program": "dft", "energy_above_hull_meV_per_atom": 76, "magnetic_order": "none"}, "notes_on_the_results": {"notes": ["By Löwdin's projections in the DFT code, Au's d orbitals hold 9.50 electrons, and dxy + dx²−y² − (dxz + dyz)/2 − dz² is +0.39, with z along the axis of Vzz. These counts move charge from anions to cations, so they compare only between sites with like neighbours, and to about 0.03 electron. A positive imbalance makes Vzz more positive, but uneven p orbitals, which aren't counted, often outweigh it.", "The gradient at Au is less sure than the known error says. Those of linear gold(I) were 11 to 38% too small, and those of square-planar gold(III) up to 1.9 mm/s off, most of all where the measured one is near zero.", "The remaining notes are on the crystal's structure and ground state.", "Another structure of this formula, one from the Materials Project in space group P6_3/mmc, lies 14 meV per atom below the crystal."]}, "run_times": {"this_property": ["r²SCAN single point with electric field gradients (8 atoms, 240 k-points): 19 s on 4 vCPUs (Intel Xeon).", "r²SCAN single point (8 atoms, 240 k-points): 12 s on 4 vCPUs (AMD EPYC).", "Together these used 2.1 vCPU-minutes."]}}